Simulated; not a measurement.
{"material": "Fm-3m Al(111) on P6₃/mmc Ta₂GaC(0001)", "family": "joints between two conductors", "design": {"substrate": "Ta2GaC", "film": "Al", "fit": 1}, "method": "One abrupt interface between two stoichiometric slabs in vacuum, at 0 K, with the film strained to the substrate. Each crystal was relaxed beforehand in r²SCAN+rVV10 in VASP. The learned potential PET-MAD ranked its faces and endings, and with D3 chose the arrangement, and but for a ferromagnet set the film's thinning and inner displacements and each slab's far face, which DFT holds as they are. r²SCAN+rVV10 in our DFT code (PAW, 480 eV, dipole correction) relaxed up to 6 Å on each side of the interface, and the same atoms of each slab alone, for up to three pairs of endings. The values are those of the pair with the highest work of separation less what its two cuts cost in the potential.", "check_against_measurements": {"summary": "The works were compared with published values for 30 pairs. The 6 pairs of solid elements, whose values rest on estimated surface energies, were 0.27 J/m² off (root mean square), but the 24 of a metal on a carbide, nitride or boride, mostly measured as liquid drops and then raised by 28% (the median by which the solid metals' calculated surface energies exceed their liquids' measured surface tensions), were 1.3 J/m² too high on average, and their differences hardly beat predicting none (1.15 against 1.26 J/m²). The work functions of 41 faces, nearly all of elements, were 0.31 eV off, and 0.11 eV too low on average. Works between other compounds, and the distance, are unchecked. About a fifth of the library was added after this comparison: most of its magnets, ordered alloys and semimetals, every crystal of over 24 atoms, and those with Pr, Nd or a noble gas.", "properties": {"work of separation": {"bar": "missed, with an error in a change of 1.18 J/m², against a bar of 0.45 and 1.44 for predicting no change", "least_change_taken_as_resolved": "1.45 J/m²"}, "contact potential": {"bar": "missed, with an error in a change of 0.41 eV, against a bar of 0.30 and 0.82 for predicting no change", "least_change_taken_as_resolved": "0.45 eV"}}}, "warnings": ["Nothing tests whether the two crystals would react, or whether this interface could be grown. Other faces, endings or oxygen contents can give very different values."], "substrate": {"formula": "Ta2GaC", "space_group": "P6_3/mmc", "lattice_lengths_A": [3.097, 3.097, 13.534], "face": "(0001)", "cells_in_the_ending": 1, "outer_planes_before_relaxing": "Ta, C at 1.2 Å, Ta at 2.5 Å", "bare_work_function_eV": 5.07}, "film": {"formula": "Al", "space_group": "Fm-3m", "lattice_lengths_A": [3.978, 3.978, 3.978], "face": "(111)", "cells_in_the_ending": 1, "outer_planes_before_relaxing": "Al, Al at 2.3 Å", "bare_work_function_eV": 4.06}, "fit": "16 cells of Al(111) on 13 of Ta₂GaC(0001), with [1-10] along [7-5-20], in 108.0 Å² and 200 atoms; the film is strained by −0.8% and −0.8% in the plane and +0.8% along its normal", "values": {"work_of_separation_J_per_m2": 3.97, "shortest_distance_across_A": 2.65, "contact_potential_eV": -1.0}, "standard_errors": {}, "definitions": {"work_of_separation_J_per_m2": "The energy to part the interface into two relaxed slabs, with the film still strained.", "shortest_distance_across_A": "The shortest distance between an atom of the substrate and one of the film.", "contact_potential_eV": "The film's work function less the substrate's, on the bare faces that join."}, "search": ["the learned potential PET-MAD, with D3's dispersion, relaxed 32 placings of 2 pairs of endings, and has a work of separation of 4.32 J/m² for this one", "Ta₂GaC ends, before relaxing and in one cell of its face, in Ta, C at 1.2 Å, Ta at 2.5 Å"], "other_endings": [], "bonding": "shortest distance across 2.65 Å (Al–Ta, the film's atom first); contacts within 1.17 times their covalent radii and 0.7 Å of both atoms' shortest: Al–Ta 38.9 per nm² at 2.65–3.31 Å", "structure": {"cell_A": [[-3.097, 10.727, 0.0], [-7.741, -8.045, 0.0], [0.0, 0.0, 38.4]], "symbols": "Ga Ta C Ta Ga Ta C Ta Ga Ta C Ta Ga Ta C Ta Ga Ta C Ta Ga Ta C Ta Ga Ta C Ta Ga Ta C Ta Ga Ta C Ta Ga Ta C Ta Ga Ta C Ta Ga Ta C Ta Ga Ta C Ta Ga Ta C Ta Ga Ta C Ta Ga Ta C Ta Ga Ta C Ta Ga Ta C Ta Ga Ta C Ta Ga Ta C Ta Ga Ta C Ta Ga Ta C Ta Ga Ta C Ta Ga Ta C Ta Ga Ta C Ta Ga Ta C Ta Al Al Al Al Al Al Al Al Al Al Al Al Al Al Al Al Al Al Al Al Al Al Al Al Al Al Al Al Al Al Al Al Al Al Al Al Al Al Al Al Al Al Al Al Al Al Al Al Al Al Al Al Al Al Al Al Al Al Al Al Al Al Al Al Al Al Al Al Al Al Al Al Al Al Al Al Al Al Al Al Al Al Al Al Al Al Al Al Al Al Al Al Al Al Al Al", "substrate_atoms": 104, "positions_from_the_learned_potential_A": [[-6.19, -3.58, 6.58], [-4.64, -4.46, 8.71], [-6.19, -5.36, 9.94], [-6.19, -3.57, 11.2], [-4.64, -4.47, 13.35], [-6.2, -3.54, 15.53], [-6.14, -5.36, 16.74], [-4.58, -4.41, 18.0], [-7.74, -0.89, 6.58], [-6.19, -1.78, 8.71], [-7.74, -2.68, 9.94], [-7.74, -0.89, 11.2], [-6.19, -1.79, 13.35], [-7.77, -0.9, 15.53], [-7.74, -2.68, 16.83], [-6.21, -1.65, 18.02], [-9.29, 1.79, 6.58], [-7.74, 0.9, 8.71], [-9.29, 0.0, 9.94], [-9.29, 1.79, 11.2], [-7.74, 0.89, 13.35], [-9.3, 1.77, 15.5], [-9.32, -0.04, 16.77], [-7.82, 0.93, 18.01], [-4.64, -0.89, 6.58], [-3.1, -1.78, 8.71], [-4.64, -2.68, 9.94], [-4.64, -0.89, 11.2], [-3.1, -1.79, 13.35], [-4.66, -0.86, 15.5], [-4.67, -2.63, 16.77], [-3.08, -1.74, 17.95], [-6.19, 1.79, 6.58], [-4.64, 0.9, 8.71], [-6.19, 0.0, 9.94], [-6.19, 1.79, 11.2], [-4.64, 0.89, 13.35], [-6.2, 1.78, 15.49], [-6.21, 0.05, 16.74], [-4.64, 0.94, 18.04], [-7.74, 4.47, 6.58], [-6.19, 3.58, 8.71], [-7.74, 2.68, 9.94], [-7.74, 4.47, 11.2], [-6.19, 3.58, 13.35], [-7.76, 4.48, 15.49], [-7.75, 2.68, 16.7], [-6.19, 3.58, 17.91], [-3.09, 1.79, 6.58], [-1.55, 0.9, 8.71], [-3.09, 0.0, 9.94], [-3.1, 1.79, 11.2], [-1.55, 0.89, 13.35], [-3.08, 1.8, 15.5], [-3.1, 0.03, 16.73], [-1.52, 0.87, 17.95], [-4.64, 4.47, 6.58], [-3.1, 3.58, 8.71], [-4.64, 2.68, 9.94], [-4.64, 4.47, 11.2], [-3.1, 3.58, 13.35], [-4.63, 4.48, 15.49], [-4.64, 2.68, 16.69], [-3.09, 3.5, 18.0], [-6.19, 7.15, 6.58], [-4.64, 6.26, 8.71], [-6.19, 5.37, 9.94], [-6.19, 7.16, 11.2], [-4.64, 6.26, 13.35], [-6.21, 7.17, 15.5], [-6.2, 5.37, 16.7], [-4.68, 6.25, 18.04], [-7.74, -6.26, 6.58], [-9.29, 3.58, 8.71], [-7.74, -8.04, 9.94], [-7.74, -6.25, 11.2], [-9.29, 3.58, 13.35], [-7.72, -6.25, 15.5], [-10.82, 2.68, 16.72], [-9.26, 3.56, 18.04], [-1.55, 4.47, 6.58], [-7.74, -4.46, 8.71], [-1.55, 2.68, 9.94], [-1.55, 4.47, 11.2], [-7.74, -4.47, 13.35], [-1.52, 4.46, 15.53], [-1.49, 2.68, 16.77], [-7.62, -4.52, 18.02], [-3.09, 7.15, 6.58], [-9.29, -1.78, 8.71], [-3.09, 5.37, 9.94], [-3.1, 7.16, 11.2], [-9.29, -1.79, 13.35], [-3.12, 7.14, 15.5], [-3.13, 5.33, 16.74], [-9.4, -1.87, 18.02], [-1.55, -0.89, 6.58], [-3.1, 8.94, 8.71], [-4.64, 8.05, 9.94], [-1.55, -0.89, 11.2], [-3.1, 8.94, 13.35], [-1.55, -0.89, 15.48], [-4.66, 8.03, 16.72], [-3.14, 8.93, 17.95], [-5.42, 0.91, 31.82], [-6.58, 2.03, 29.49], [-6.97, 0.47, 27.18], [-5.42, 0.92, 24.87], [-6.54, 2.03, 22.59], [-6.5, 0.53, 20.31], [-6.2, 3.59, 31.82], [-7.35, 4.71, 29.49], [-7.74, 3.15, 27.18], [-6.19, 3.6, 24.87], [-7.38, 4.68, 22.59], [-7.58, 2.97, 20.23], [-6.97, 6.28, 31.82], [-5.03, -3.33, 29.49], [-5.42, -4.89, 27.18], [-6.97, 6.28, 24.87], [-5.0, -3.36, 22.6], [-5.59, -5.35, 20.3], [-4.65, -1.77, 31.82], [-5.8, -0.65, 29.49], [-6.19, -2.21, 27.18], [-4.65, -1.76, 24.87], [-5.78, -0.69, 22.57], [-6.2, -2.86, 20.34], [-3.49, 2.92, 31.82], [-4.64, 4.04, 29.49], [-5.03, 2.48, 27.18], [-3.48, 2.93, 24.87], [-4.66, 4.08, 22.59], [-4.97, 2.69, 20.23], [-4.26, 5.61, 31.82], [-5.42, 6.73, 29.49], [-5.81, 5.16, 27.18], [-4.26, 5.61, 24.87], [-5.41, 6.73, 22.56], [-6.03, 5.09, 20.23], [-5.04, 8.29, 31.82], [-3.1, -1.32, 29.49], [-3.48, -2.88, 27.18], [-5.03, 8.29, 24.87], [-3.07, -1.32, 22.56], [-3.32, -3.14, 20.24], [-2.71, 0.24, 31.82], [-3.87, 1.36, 29.49], [-4.26, -0.2, 27.18], [-2.71, 0.25, 24.87], [-3.88, 1.35, 22.56], [-4.3, -0.71, 20.2], [-1.55, 4.94, 31.82], [-2.71, 6.06, 29.49], [-3.1, 4.49, 27.18], [-1.55, 4.94, 24.87], [-2.69, 6.09, 22.56], [-3.4, 4.85, 20.3], [-2.33, 7.62, 31.82], [-3.48, 8.74, 29.49], [-3.87, 7.18, 27.18], [-2.32, 7.62, 24.87], [-3.49, 8.76, 22.56], [-3.44, 7.37, 20.21], [-3.1, 10.3, 31.82], [-1.16, 0.69, 29.49], [-1.55, -0.87, 27.18], [-3.1, 10.3, 24.87], [-1.17, 0.68, 22.56], [-1.56, -0.88, 20.18], [-0.78, 2.25, 31.82], [-1.93, 3.37, 29.49], [-2.32, 1.81, 27.18], [-0.77, 2.26, 24.87], [-1.97, 3.36, 22.6], [-2.61, 1.77, 20.24], [-7.36, -1.1, 31.82], [-8.51, 0.02, 29.49], [-8.9, -1.54, 27.18], [-7.35, -1.09, 24.87], [-8.51, 0.06, 22.6], [-8.35, -1.23, 20.32], [-8.13, 1.58, 31.82], [-9.29, 2.7, 29.49], [-9.68, 1.14, 27.18], [-8.13, 1.59, 24.87], [-9.29, 2.71, 22.56], [-9.56, 1.4, 20.24], [-8.91, 4.26, 31.82], [-6.97, -5.34, 29.49], [-7.35, -6.9, 27.18], [-8.9, 4.27, 24.87], [-7.01, -5.34, 22.57], [-7.76, -6.64, 20.21], [-6.58, -3.78, 31.82], [-7.74, -2.66, 29.49], [-8.13, -4.22, 27.18], [-6.58, -3.77, 24.87], [-7.74, -2.66, 22.6], [-8.69, -3.91, 20.33]], "relaxed_positions_A": [[-6.19, -3.58, 6.58], [-4.64, -4.46, 8.71], [-6.19, -5.36, 9.94], [-6.19, -3.57, 11.2], [-4.64, -4.47, 13.35], [-6.19, -3.55, 15.52], [-6.16, -5.36, 16.73], [-4.58, -4.43, 17.97], [-7.74, -0.89, 6.58], [-6.19, -1.78, 8.71], [-7.74, -2.68, 9.94], [-7.74, -0.89, 11.2], [-6.19, -1.79, 13.35], [-7.75, -0.9, 15.52], [-7.74, -2.68, 16.79], [-6.21, -1.7, 18.0], [-9.29, 1.79, 6.58], [-7.74, 0.9, 8.71], [-9.29, 0.0, 9.94], [-9.29, 1.79, 11.2], [-7.74, 0.89, 13.35], [-9.3, 1.78, 15.5], [-9.31, -0.03, 16.76], [-7.82, 0.93, 17.98], [-4.64, -0.89, 6.58], [-3.1, -1.78, 8.71], [-4.64, -2.68, 9.94], [-4.64, -0.89, 11.2], [-3.1, -1.79, 13.35], [-4.65, -0.88, 15.5], [-4.66, -2.65, 16.76], [-3.09, -1.75, 17.97], [-6.19, 1.79, 6.58], [-4.64, 0.9, 8.71], [-6.19, 0.0, 9.94], [-6.19, 1.79, 11.2], [-4.64, 0.89, 13.35], [-6.19, 1.79, 15.49], [-6.21, 0.03, 16.73], [-4.68, 0.91, 17.99], [-7.74, 4.47, 6.58], [-6.19, 3.58, 8.71], [-7.74, 2.68, 9.94], [-7.74, 4.47, 11.2], [-6.19, 3.58, 13.35], [-7.74, 4.48, 15.49], [-7.75, 2.68, 16.7], [-6.19, 3.57, 17.94], [-3.09, 1.79, 6.58], [-1.55, 0.9, 8.71], [-3.09, 0.0, 9.94], [-3.1, 1.79, 11.2], [-1.55, 0.89, 13.35], [-3.08, 1.79, 15.5], [-3.11, 0.02, 16.74], [-1.52, 0.87, 17.96], [-4.64, 4.47, 6.58], [-3.1, 3.58, 8.71], [-4.64, 2.68, 9.94], [-4.64, 4.47, 11.2], [-3.1, 3.58, 13.35], [-4.63, 4.47, 15.49], [-4.64, 2.68, 16.7], [-3.1, 3.49, 17.97], [-6.19, 7.15, 6.58], [-4.64, 6.26, 8.71], [-6.19, 5.37, 9.94], [-6.19, 7.16, 11.2], [-4.64, 6.26, 13.35], [-6.19, 7.17, 15.5], [-6.19, 5.37, 16.7], [-4.65, 6.21, 17.99], [-7.74, -6.26, 6.58], [-9.29, 3.58, 8.71], [-7.74, -8.04, 9.94], [-7.74, -6.25, 11.2], [-9.29, 3.58, 13.35], [-7.73, -6.25, 15.5], [-10.82, 2.68, 16.74], [-9.25, 3.59, 17.99], [-1.55, 4.47, 6.58], [-7.74, -4.46, 8.71], [-1.55, 2.68, 9.94], [-1.55, 4.47, 11.2], [-7.74, -4.47, 13.35], [-1.53, 4.47, 15.52], [-1.51, 2.68, 16.75], [-7.66, -4.51, 17.99], [-3.09, 7.15, 6.58], [-9.29, -1.78, 8.71], [-3.09, 5.37, 9.94], [-3.1, 7.16, 11.2], [-9.29, -1.79, 13.35], [-3.1, 7.14, 15.51], [-3.11, 5.33, 16.73], [-9.35, -1.85, 17.99], [-1.55, -0.89, 6.58], [-3.1, 8.94, 8.71], [-4.64, 8.05, 9.94], [-1.55, -0.89, 11.2], [-3.1, 8.94, 13.35], [-1.55, -0.89, 15.5], [-4.66, 8.03, 16.74], [-3.13, 8.92, 17.97], [-5.42, 0.93, 31.92], [-6.58, 2.05, 29.6], [-6.96, 0.49, 27.29], [-5.42, 0.93, 24.97], [-6.54, 2.02, 22.62], [-6.65, 0.38, 20.32], [-6.19, 3.61, 31.92], [-7.35, 4.73, 29.6], [-7.74, 3.17, 27.29], [-6.19, 3.62, 24.97], [-7.38, 4.69, 22.62], [-7.67, 3.06, 20.27], [-6.97, 6.29, 31.92], [-5.03, -3.32, 29.6], [-5.42, -4.88, 27.29], [-6.96, 6.3, 24.97], [-5.01, -3.37, 22.71], [-5.64, -5.13, 20.33], [-4.65, -1.75, 31.92], [-5.8, -0.63, 29.6], [-6.19, -2.19, 27.29], [-4.64, -1.75, 24.97], [-5.76, -0.67, 22.67], [-6.17, -2.51, 20.52], [-3.48, 2.94, 31.92], [-4.64, 4.06, 29.6], [-5.03, 2.5, 27.29], [-3.48, 2.95, 24.97], [-4.65, 4.08, 22.62], [-5.0, 2.57, 20.27], [-4.26, 5.62, 31.92], [-5.42, 6.74, 29.6], [-5.8, 5.18, 27.29], [-4.26, 5.63, 24.97], [-5.42, 6.75, 22.62], [-5.91, 5.12, 20.26], [-5.03, 8.3, 31.92], [-3.09, -1.3, 29.6], [-3.48, -2.87, 27.29], [-5.03, 8.31, 24.97], [-3.07, -1.32, 22.66], [-3.47, -3.12, 20.29], [-2.71, 0.26, 31.92], [-3.87, 1.38, 29.6], [-4.26, -0.18, 27.29], [-2.71, 0.26, 24.97], [-3.85, 1.36, 22.61], [-4.21, -0.51, 20.27], [-1.55, 4.95, 31.92], [-2.71, 6.07, 29.6], [-3.09, 4.51, 27.29], [-1.55, 4.96, 24.97], [-2.7, 6.11, 22.66], [-3.18, 4.78, 20.32], [-2.32, 7.63, 31.92], [-3.48, 8.75, 29.6], [-3.87, 7.19, 27.29], [-2.32, 7.64, 24.97], [-3.49, 8.76, 22.66], [-3.64, 7.34, 20.27], [-3.1, 10.31, 31.92], [-1.16, 0.71, 29.6], [-1.55, -0.85, 27.29], [-3.09, 10.32, 24.97], [-1.17, 0.69, 22.65], [-1.54, -0.88, 20.23], [-0.78, 2.27, 31.92], [-1.93, 3.39, 29.6], [-2.32, 1.83, 27.29], [-0.77, 2.27, 24.97], [-1.97, 3.38, 22.69], [-2.51, 1.91, 20.29], [-7.36, -1.08, 31.92], [-8.51, 0.04, 29.6], [-8.9, -1.52, 27.29], [-7.35, -1.08, 24.97], [-8.49, 0.06, 22.7], [-8.64, -1.37, 20.5], [-8.13, 1.6, 31.92], [-9.29, 2.72, 29.6], [-9.67, 1.16, 27.29], [-8.13, 1.6, 24.97], [-9.3, 2.69, 22.61], [-9.5, 1.26, 20.29], [-8.9, 4.28, 31.92], [-6.96, -5.33, 29.6], [-7.35, -6.89, 27.29], [-8.9, 4.29, 24.97], [-7.0, -5.36, 22.67], [-7.62, -6.79, 20.27], [-6.58, -3.76, 31.92], [-7.74, -2.64, 29.6], [-8.13, -4.21, 27.29], [-6.58, -3.76, 24.97], [-7.74, -2.66, 22.74], [-8.39, -4.07, 20.5]], "largest_force_eV_per_A": 0.061}, "run_times": ["structure search with the learned potential PET-MAD and D3 (200 atoms): 172 s on 16 vCPUs (Intel Xeon).", "r²SCAN+rVV10 relaxation of a slab in our DFT code, 3 runs (96 to 200 atoms): 27 to 317 s each on 16 vCPUs (AMD EPYC, Intel Xeon).", "r²SCAN+rVV10 single point of a slab in our DFT code (200 atoms): 301 s on 60 vCPUs (AMD EPYC).", "r²SCAN+rVV10 single point of a slab in our DFT code, 2 runs (96 to 104 atoms): 38 to 126 s each on 16 vCPUs (AMD EPYC)."]}